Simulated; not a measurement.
{"molecule": "Ru(acac)2", "what": "How bis(acetylacetonato)ruthenium ionises, takes up an electron and breaks into ions, in the gas", "formula": "C10H14O4Ru", "ligands": {"acac": "acetylacetonato"}, "about": "Each species is calculated as one molecule in vacuum, in its lowest form found. Molecules are chosen to fill series, and some have never been made.", "series": ["The ions of M(acac)2, in the gas", "The ions of RuX2, in the gas", "The ions of Ru(acac)ₙ, in the gas", "The ions of Ru(acac)2(CO)ₙ, in the gas", "Ions by the loss of acac from M(acac)2, in the gas", "Ions by the loss of X from RuX2, in the gas", "Ions by the loss of acac from Ru(acac)ₙ, in the gas", "Ions by the loss of acac from Ru(acac)2(CO)ₙ, in the gas"], "method": {"program": "PySCF 2.15.1, with density fitting. Our own code converges most of its orbitals, by direct minimisation, moves the atoms, and does some of its sums in a faster order.", "structures": "Relaxed in ωB97X-D3(BJ) and def2-TZVP (def2-SVP on C and H past 12 atoms), with core potentials beyond Kr, and with diffuse s and p functions for an anion. Differences of its forces gave the harmonic vibrations. Hirshfeld's charges and spins rest on spherical, spin-restricted Hartree–Fock atoms in their ground configurations, with fractional fillings.", "search": "A neutral's shapes, conformers and spins were searched with the learned potential OrbMol-v2, and then with DFT. Each ion was relaxed in its likely spins, first in def2-SVP, from the neutral's structure, from forms that the potential proposed and, with up to 8 atoms, from stretched and bent ones. It's the lowest form that any start reached, even if its bonds changed. Other isomers weren't searched for, and may lie lower.", "energies": "Differences of single points on those structures, with all electrons and scalar relativity (X2C), in x2c-TZVPPall with diffuse s, p and d functions (on H, x2c-TZVPall with a diffuse s). Each electronic state is the lowest found in ωB97X-D3(BJ), and the other methods start from it. Open shells are unrestricted, and so is a singlet where that was found to lower it. The main method is ωB97M-V, whose VV10 term is added after convergence, and B2GP-PLYP is a double hybrid. Each species has the spin that is lowest in ωB97M-V, unless all three other functionals put another lower. PBE0, and r²SCAN more so, tend to spread a hole or an extra electron too widely, which makes such ions too stable. An anion counts only if it holds its electron, in ωB97M-V and at its own structure, since the energy of one that doesn't depends on the basis.", "shared_terms": "Every method's value includes the same spin–orbit shift, from two-component X2C with Boettger's screening, in a split-valence basis, with 30% exact and 70% non-collinear Slater exchange, whose spin part is scaled where a transition metal's spin would otherwise change. In tests that scaling itself lowered a state by up to 0.14 eV (2% of an ionisation energy), and which states had it isn't recorded. The shift can also miss much of a degenerate level's lowering, which matters most in small radicals of heavy metals. Adiabatic values and thresholds are for 0 K, with the same unscaled zero-point energies. Vertical ones have none. An affinity is positive where the anion lies below the neutral.", "neutrals_whose_search_was_refined_in_PBE0-D3(BJ)_in_dft": ["Ru(acac)2", "Ru(acac)", "acac"]}, "checks_against_measurements": ["On 24 measured vertical ionisation energies of transition metals' compounds (d⁰ and d¹⁰ halides and oxides, metallocenes and two carbonyls), ωB97M-V is off by a mean of 0.22 eV (2.3%), which passes the limit of 5% that was set beforehand, as do its trends. It had no case like this one, so this counts as unchecked.", "On 23 measured adiabatic ionisation energies of transition metals' compounds (small oxides, carbonyls, Cp compounds and three monofluorides), ωB97M-V is off by a mean of 0.22 eV (2.9%), which passes the limit of 5% that was set beforehand, as do its trends. It had no case like this one, so this counts as unchecked.", "On 36 measured adiabatic electron affinities of transition metals' compounds (mostly oxides and carbonyls, with only two halides), ωB97M-V is off by a mean of 0.20 eV (9.8%), which passes the limit of 12% that was set beforehand, as do its trends. It had no case like this one, so this counts as unchecked.", "On 14 measured vertical detachment energies (two thirds of them of metal halides' closed-shell anions), ωB97M-V is off by a mean of 0.13 eV (2.7%), but that is too few to judge. It gave no value for 1 more. Its mean signed error is -2.0%, and its largest is 0.22 eV. Its differences between related molecules are 17% off, and 5 of the 5 that are clearly not zero have the right sign. The other methods' mean errors are PBE0-D3(BJ) 11.1% on 14, r²SCAN-D4 15.0% on 14, B2GP-PLYP-D3(BJ) 5.4% on 14, CCSD(T) 1.2% on 14.", "On 16 measured thresholds of dissociative ionisation (of halomethanes, three hydrides and three carbonyls), ωB97M-V is off by a mean of 0.25 eV (2.1%), which passes the limit of 3% that was set beforehand, as do its trends. It had no case like this one, so this counts as unchecked.", "Vertical affinities and the other thresholds have no check of their own."], "check_of_the_search": "120 of these molecules, of up to 25 atoms, were drawn at random and calculated again from other starts, with twice the search. Of 63 main-group ones, 59 kept their ionisation energies and adiabatic affinity within 0.05 eV (about 0.5% of an ionisation energy), and in 1 a value changed by over 0.2 eV or only one search found the ion. Of 57 with a transition metal, 54 kept their ionisation energies and adiabatic affinity within 0.05 eV (about 0.5% of an ionisation energy), and in none a value changed by over 0.2 eV or only one search found the ion.", "check_in_a_second_code": "Psi4 1.11 repeated ωB97M-V's single points for 56 small molecules drawn at random, from its own first guess and with no search for the electronic state. Of 99 adiabatic ionisation energies and affinities, 88 agree within 0.02 eV (about 0.2% of an ionisation energy, or 1% of an affinity), and 9 differ by over 0.1 eV. In 8 of those Psi4's total energies are the higher, as they would be if it stopped in a higher state. The median difference is 0.3 meV. ", "doubts": ["Some of these results are doubtful; see the notes after them."], "ionisation": {"vertical_ionisation_energy": {"eV": {"ωB97M-V": 6.85, "PBE0-D3(BJ)": 6.55, "r²SCAN-D4": 6.4, "B2GP-PLYP-D3(BJ)": 6.71}, "agreement": "They agree on its sign, and span 0.45 eV (7% of ωB97M-V's).", "of_which_eV": {"spin–orbit": 0.0}}, "adiabatic_ionisation_energy": {"eV": {"ωB97M-V": 6.55, "PBE0-D3(BJ)": 6.27, "r²SCAN-D4": 6.14, "B2GP-PLYP-D3(BJ)": 6.43}, "agreement": "They agree on its sign, and span 0.41 eV (6% of ωB97M-V's).", "of_which_eV": {"zero-point": 0.0, "spin–orbit": 0.01}}, "the_ion's_relaxation_from_the_neutral's_structure_in_ωB97M-V_eV": -0.31, "the_orbital_that_is_emptied_in_ωB97M-V": {"percent_on": {"Ru 4d": 80, "O 2p": 12}, "rms_radius_Å": 1.3, "without_that_electron_it_is_a": "quartet"}}, "attachment": {"vertical_electron_affinity": {"eV": {"ωB97M-V": 0.9, "PBE0-D3(BJ)": 1.0, "r²SCAN-D4": 1.1, "B2GP-PLYP-D3(BJ)": 1.21}, "agreement": "They agree on its sign, and span 0.31 eV (34% of ωB97M-V's).", "of_which_eV": {"spin–orbit": -0.01}}, "adiabatic_electron_affinity": {"eV": {"ωB97M-V": 0.97, "PBE0-D3(BJ)": 1.04, "r²SCAN-D4": 1.13, "B2GP-PLYP-D3(BJ)": 1.32}, "agreement": "They agree on its sign, and span 0.35 eV (36% of ωB97M-V's).", "of_which_eV": {"zero-point": 0.05, "spin–orbit": -0.01}}, "anion's_vertical_detachment_energy": {"eV": {"ωB97M-V": 0.96, "PBE0-D3(BJ)": 1.04, "r²SCAN-D4": 1.18, "B2GP-PLYP-D3(BJ)": 1.33}, "agreement": "They agree on its sign, and span 0.37 eV (39% of ωB97M-V's).", "of_which_eV": {"spin–orbit": -0.01}}, "the_ion's_relaxation_from_the_neutral's_structure_in_ωB97M-V_eV": -0.02, "the_extra_electron's_orbital_in_the_relaxed_anion_in_ωB97M-V": {"percent_on": {"Ru 4d": 81, "Ru 5s": 16}, "rms_radius_Å": 1.3, "without_that_electron_it_is_a": "triplet"}}, "breaking": {"a_threshold_is": "The least energy that an electron has to bring, for two parts at rest in their lowest forms. An ion can appear later than that, since no barrier or rate of breaking is calculated, and attachment happens only at the molecule's resonances, which aren't calculated either. A negative threshold means that the step gives out energy. To break a bond into neutrals or an ion pair, an electron usually has to excite the molecule first, which can take several eV more than the energy given. Only the breaks that are listed were calculated, and another, such as one within a ligand or the loss of H2 or HX, may need less.", "breaks": [{"parts": [{"species": "Ru(acac)", "name": "(acetylacetonato)ruthenium", "spins": {"Ru(acac)": "doublet", "Ru(acac)⁺": "triplet", "Ru(acac)⁻": "quintet"}, "in_ωB97M-V_eV": {"adiabatic ionisation energy": 6.54, "adiabatic electron affinity": 0.54}}, {"species": "acac", "name": "the neutral radical of the acetylacetonato ligand", "spins": {"acac": "doublet", "acac⁺": "singlet", "acac⁻": "singlet"}, "in_ωB97M-V_eV": {"adiabatic ionisation energy, to acac⁺ (rearranged)": 8.28, "adiabatic electron affinity": 2.71}, "notes": ["acac⁺ has 1 new O–C contact at a bonding distance (1.54 Å).", "In the search's def2-SVP, the lowest form with the neutral's bonds is a triplet 1.3 eV higher, which may not be a minimum."]}], "thresholds": [{"bond dissociation energy at 0 K": "Ru(acac)2 → Ru(acac) + acac", "eV": {"ωB97M-V": 4.42, "PBE0-D3(BJ)": 4.53, "r²SCAN-D4": 4.75, "B2GP-PLYP-D3(BJ)": 4.69}, "agreement": "They agree on its sign, and span 0.33 eV (7% of ωB97M-V's).", "of_which_eV": {"zero-point": -0.13, "spin–orbit": -0.02}}, {"dissociative ionisation": "e⁻ + Ru(acac)2 → Ru(acac)⁺ + acac + 2 e⁻", "eV": {"ωB97M-V": 10.96, "PBE0-D3(BJ)": 10.93, "r²SCAN-D4": 11.12, "B2GP-PLYP-D3(BJ)": 11.18}, "agreement": "They agree on its sign, and span 0.25 eV (2% of ωB97M-V's).", "of_which_eV": {"zero-point": -0.13, "spin–orbit": -0.01}, "dissociation_energy_of_Ru(acac)2⁺_into_these_in_ωB97M-V_eV": 4.41}, {"dissociative ionisation": "e⁻ + Ru(acac)2 → Ru(acac) + acac⁺ (rearranged) + 2 e⁻", "eV": {"ωB97M-V": 12.71, "PBE0-D3(BJ)": 12.9, "r²SCAN-D4": 13.17, "B2GP-PLYP-D3(BJ)": 13.0}, "agreement": "They agree on its sign, and span 0.46 eV (4% of ωB97M-V's).", "of_which_eV": {"zero-point": -0.1, "spin–orbit": -0.02}, "dissociation_energy_of_Ru(acac)2⁺_into_these_in_ωB97M-V_eV": 6.16}, {"dissociative attachment": "e⁻ + Ru(acac)2 → Ru(acac)⁻ + acac", "eV": {"ωB97M-V": 3.88, "PBE0-D3(BJ)": 3.84, "r²SCAN-D4": 3.94, "B2GP-PLYP-D3(BJ)": 4.0}, "agreement": "They agree on its sign, and span 0.16 eV (4% of ωB97M-V's).", "of_which_eV": {"zero-point": -0.19, "spin–orbit": 0.02}, "dissociation_energy_of_Ru(acac)2⁻_into_these_in_ωB97M-V_eV": 4.85}, {"dissociative attachment": "e⁻ + Ru(acac)2 → Ru(acac) + acac⁻", "eV": {"ωB97M-V": 1.71, "PBE0-D3(BJ)": 1.85, "r²SCAN-D4": 2.04, "B2GP-PLYP-D3(BJ)": 1.88}, "agreement": "They agree on its sign, and span 0.33 eV (19% of ωB97M-V's).", "of_which_eV": {"zero-point": -0.12, "spin–orbit": -0.02}, "dissociation_energy_of_Ru(acac)2⁻_into_these_in_ωB97M-V_eV": 2.68}, {"ion pair": "e⁻ + Ru(acac)2 → Ru(acac)⁺ + acac⁻ + e⁻", "eV": {"ωB97M-V": 8.25, "PBE0-D3(BJ)": 8.25, "r²SCAN-D4": 8.42, "B2GP-PLYP-D3(BJ)": 8.37}, "agreement": "They agree on its sign, and span 0.17 eV (2% of ωB97M-V's).", "of_which_eV": {"zero-point": -0.12, "spin–orbit": -0.01}}]}], "notes": ["In ωB97M-V the lowest dissociative ionisation here is e⁻ + Ru(acac)2 → Ru(acac)⁺ + acac + 2 e⁻, at 10.96 eV. It's the lowest in the other methods too.", "In ωB97M-V the lowest dissociative attachment here is e⁻ + Ru(acac)2 → Ru(acac) + acac⁻, at 1.71 eV. It's the lowest in the other methods too."]}, "structures": [{"species": "Ru(acac)2", "spin": "triplet", "⟨S²⟩_in_ωB97M-V": 2.01, "spins_relaxed": ["singlet", "triplet"], "in_ωB97X-D3(BJ)": {"parts": [{"part": "Ru", "count": 1, "Hirshfeld_charge_e": 0.45, "Hirshfeld_spin": 1.84}, {"part": "acac", "count": 2, "distances_Å": {"Ru–O": [2.012, 2.012]}, "Hirshfeld_charge_e": -0.23, "Hirshfeld_spin": 0.08}], "angles_degrees": {"O–Ru–O": [88, 92, 180]}, "zero_point_energy_eV": 6.203, "atoms_Å": "Ru 0.000 0.000 0.000; C -0.966 3.177 2.733; C -1.151 1.941 1.885; O -0.119 1.594 1.222; C -2.393 1.282 1.882; C -2.706 0.126 1.145; C -4.091 -0.467 1.242; O -1.913 -0.504 0.370; H -0.670 4.015 2.083; H -0.140 3.006 3.440; H -1.874 3.447 3.288; H -3.182 1.704 2.504; H -4.540 -0.495 0.238; H -4.011 -1.508 1.592; H -4.744 0.098 1.920; C 4.091 0.466 -1.241; C 2.706 -0.126 -1.144; O 1.914 0.502 -0.368; C 2.393 -1.282 -1.882; C 1.150 -1.940 -1.887; C 0.965 -3.176 -2.734; O 0.118 -1.593 -1.224; H 4.540 0.493 -0.236; H 4.745 -0.099 -1.918; H 4.013 1.507 -1.590; H 3.182 -1.704 -2.504; H 0.142 -3.003 -3.444; H 1.874 -3.448 -3.287; H 0.665 -4.013 -2.086"}}, {"species": "Ru(acac)2⁺", "spin": "quartet", "⟨S²⟩_in_ωB97M-V": 3.76, "spins_relaxed": ["doublet", "quartet", "sextet"], "electronic_energies_of_other_low_spins_over_this_one_eV": {"doublet": {"ωB97M-V": 0.45, "PBE0-D3(BJ)": 0.6, "r²SCAN-D4": 0.65, "B2GP-PLYP-D3(BJ)": 0.52}}, "starts_relaxed": {"by the learned potential": 44, "by DFT": 5}, "in_ωB97X-D3(BJ)": {"parts": [{"part": "Ru", "count": 1, "Hirshfeld_charge_e": 0.72, "Hirshfeld_spin": 2.42}, {"part": "acac", "count": 2, "distances_Å": {"Ru–O": [1.94, 1.94]}, "Hirshfeld_charge_e": 0.14, "Hirshfeld_spin": 0.29}], "angles_degrees": {"O–Ru–O": [88, 92, 180]}, "zero_point_energy_eV": 6.198, "atoms_Å": "Ru 0.000 0.000 0.000; C -3.960 -0.635 1.440; C -2.663 0.091 1.273; O -1.797 -0.512 0.522; C -2.423 1.323 1.888; C -1.225 2.033 1.758; C -1.010 3.348 2.434; O -0.222 1.614 1.054; H -3.760 -1.629 1.867; H -4.410 -0.793 0.447; H -4.660 -0.088 2.082; H -3.212 1.754 2.502; H -0.130 3.272 3.092; H -0.780 4.108 1.671; H -1.884 3.662 3.018; C 3.960 0.635 -1.440; C 2.663 -0.090 -1.273; O 1.797 0.512 -0.523; C 2.423 -1.323 -1.888; C 1.225 -2.032 -1.759; C 1.010 -3.348 -2.435; O 0.221 -1.613 -1.055; H 4.409 0.794 -0.447; H 4.661 0.088 -2.082; H 3.760 1.629 -1.869; H 3.212 -1.754 -2.503; H 0.132 -3.271 -3.095; H 1.885 -3.662 -3.017; H 0.777 -4.107 -1.672"}}, {"species": "Ru(acac)2⁻", "spin": "doublet", "⟨S²⟩_in_ωB97M-V": 0.77, "spins_relaxed": ["doublet", "quartet", "sextet"], "starts_relaxed": {"by the learned potential": 28, "by DFT": 4}, "in_ωB97X-D3(BJ)": {"parts": [{"part": "Ru", "count": 1, "Hirshfeld_charge_e": 0.14, "Hirshfeld_spin": 1.0}, {"part": "acac", "count": 2, "distances_Å": {"Ru–O": [2.028, 2.029]}, "Hirshfeld_charge_e": -0.57, "Hirshfeld_spin": 0.0}], "angles_degrees": {"O–Ru–O": [87, 93, 180]}, "zero_point_energy_eV": 6.151, "atoms_Å": "Ru 0.000 0.000 0.000; C -0.969 3.184 2.743; C -1.131 1.942 1.881; O -0.097 1.611 1.228; C -2.378 1.276 1.874; C -2.700 0.116 1.135; C -4.102 -0.459 1.249; O -1.927 -0.522 0.360; H -0.677 4.034 2.105; H -0.152 3.021 3.465; H -1.888 3.443 3.290; H -3.167 1.699 2.500; H -4.569 -0.480 0.251; H -4.041 -1.500 1.604; H -4.742 0.118 1.934; C 4.107 0.451 -1.238; C 2.703 -0.122 -1.127; O 1.929 0.519 -0.355; C 2.381 -1.284 -1.864; C 1.134 -1.946 -1.875; C 0.972 -3.190 -2.735; O 0.097 -1.611 -1.229; H 4.570 0.475 -0.239; H 4.748 -0.129 -1.919; H 4.047 1.491 -1.597; H 3.173 -1.710 -2.485; H 0.160 -3.026 -3.462; H 1.893 -3.453 -3.277; H 0.674 -4.037 -2.097"}}], "notes_on_the_results": {"doubts": ["In PBE0-D3(BJ) and r²SCAN-D4, Ru(acac)2⁺ slid away from the electronic state that it started in.", "The quartet of Ru(acac) lies too close to its doublet to be sure of its spin.", "In the reference determinant of B2GP-PLYP-D3(BJ), Ru(acac)2⁻ at the neutral's structure is a mixture of spins (⟨S²⟩ is 1.06, against 0.75 for a pure doublet), which makes B2GP-PLYP-D3(BJ) less sure."]}, "run_times": ["ωB97X-D3(BJ) relaxations of a neutral species, with its vibrations, and its single points in four functionals and with spin–orbit coupling, and its ions at that structure, its Hartree–Fock orbitals and its dipole in small fields, in PySCF (29 atoms): 6,361 s on 16 vCPUs (AMD EPYC).", "search over the ions' shapes, conformers and spins, with the learned potential OrbMol-v2, 3 runs (14 to 29 atoms): 56 to 151 s each on 4 vCPUs (AMD EPYC, Intel Xeon).", "ωB97X-D3(BJ) relaxations of a cation, with its vibrations, and its single points in four functionals and with spin–orbit coupling, in PySCF (29 atoms): 6,257 s on 16 vCPUs (AMD EPYC).", "ωB97X-D3(BJ) relaxations of an anion, with its vibrations, and its single points in four functionals and with spin–orbit coupling, in PySCF (29 atoms): 9,239 s on 16 vCPUs (AMD EPYC).", "ωB97X-D3(BJ) relaxations of a neutral species, with its vibrations, and its single points in four functionals and with spin–orbit coupling, and its ions at that structure, its Hartree–Fock orbitals and its dipole in small fields, in PySCF, 2 runs (14 to 15 atoms): 653 to 1,783 s each on 8 vCPUs (AMD EPYC).", "ωB97X-D3(BJ) relaxations of a cation, with its vibrations, and its single points in four functionals and with spin–orbit coupling, in PySCF, 2 runs (14 to 15 atoms): 431 to 1,918 s each on 8 vCPUs (AMD EPYC).", "ωB97X-D3(BJ) relaxations of an anion, with its vibrations, and its single points in four functionals and with spin–orbit coupling, in PySCF, 2 runs (14 to 15 atoms): 517 to 2,686 s each on 8 vCPUs (AMD EPYC, Intel Xeon)."]}